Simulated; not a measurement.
{"formula": "FeV2O4", "space_group": "C2/c", "property": "electric field gradients and quadrupole couplings", "method": {"name": "r²SCAN+U (U = 2.5 eV on Fe and 1 eV on V)", "program": "dft", "known_error": "In our tests on 74 crystals, none a known magnet or with a U, 83 quadrupole couplings lay typically 10% from the measured ones, but small ones can be far off, and in four salts with nearly degenerate d orbitals Fe's Mössbauer splittings were mostly 1.6 to 3 times too large."}, "notes": ["The gradients are for atoms at rest. Vzz is the tensor's principal value of largest size. A coupling is the size of eQVzz/h, for the isotope's tabulated quadrupole moment Q (Stone, IAEA, INDC(NDS)-0833, 2021). A site's number counts its element's sites in the structure's order.", "The gradients are those of the magnetic state, whose order, uneven filling of the orbitals or slight distortion can give a site a gradient or an asymmetry that the structure's symmetry forbids. Where it makes a site's atoms differ, the largest is given. An NQR line leaves out the hyperfine field of that order, which would split it.", "The remaining notes are on the crystal's structure and ground state.", "In our tests on oxides, the gap in r²SCAN with a U missed measured ones by 0.5 eV on average, and was about as often too wide as too narrow.", "r²SCAN+U can choose the wrong magnetic order, or give one to a crystal that really has none.", "With a U, an order of the d orbitals can distort a crystal far more than it really does."], "caution": "Some of these results are doubtful; see the notes after them.", "values": {"sites": {"Fe": {"Vzz_1e21_V_per_m2": 17.8, "asymmetry": 0.27}, "V1": {"Vzz_1e21_V_per_m2": -7.3, "asymmetry": 0.38, "Vzz_axis": "at 72° to its shortest bond (to O)", "isotope": "51V", "quadrupole_coupling_size_MHz": 9.18, "highest_NQR_line_MHz": 1.94}, "V2": {"Vzz_1e21_V_per_m2": -7.5, "asymmetry": 0.14, "Vzz_axis": "at 63° to its shortest bond (to O)", "isotope": "51V", "quadrupole_coupling_size_MHz": 9.43, "highest_NQR_line_MHz": 2.02}, "O1": {"Vzz_1e21_V_per_m2": -0.9, "asymmetry": 0.85, "isotope": "17O", "quadrupole_coupling_size_MHz": 0.555, "highest_NQR_line_MHz": 0.15}, "O2": {"Vzz_1e21_V_per_m2": -1.31, "asymmetry": 0.5, "isotope": "17O", "quadrupole_coupling_size_MHz": 0.809, "highest_NQR_line_MHz": 0.232}}}, "structure": {"cell": {"a": 8.549, "b": 8.166, "c": 6.097, "beta": 134.45}, "sites": [["Fe", "4e", 0, 0.3761, 0.25], ["V", "4a", 0, 0, 0], ["V", "4c", 0.25, 0.25, 0], ["O", "8f", 0.0115, 0.2447, 0.5402], ["O", "8f", 0.221, 0.0055, 0.9747]], "relaxed_in": "r²SCAN+U (U = 2.5 eV on Fe and 1 eV on V)", "starting_structure": "a measured one from the Crystallography Open Database"}, "ground_state": {"method": "r²SCAN+U", "program": "dft", "energy_above_hull_meV_per_atom": 0, "magnetic_order": "ferrimagnetic"}, "notes_on_the_results": {"notes": ["By Löwdin's projections, V1's d orbitals hold 3.30 electrons, and dxy + dx²−y² − (dxz + dyz)/2 − dz² is −0.54, with z along the axis of Vzz; V2's d orbitals hold 3.30 electrons, and dxy + dx²−y² − (dxz + dyz)/2 − dz² is −0.55, with z along the axis of Vzz. These counts move charge from anions to cations, so they compare only between sites with like neighbours, and to about 0.03 electron. A positive imbalance makes Vzz more positive, but uneven p orbitals, which aren't counted, often outweigh it.", "Where the asymmetry is near 1, Vzz's sign and axis say little.", "The remaining notes are on the crystal's structure and ground state.", "The crystal's structure is within 0.1 Å of space group Fddd.", "The crystal's relaxation began in space group Fd-3m with 14 atoms in the primitive cell, and didn't keep that symmetry.", "The lowest calculated mixture of competing phases rests on the fitted energy of Fe, with which that metal's compounds are usually off by 0.1 eV for each of its atoms, and seldom by over 0.3. Alloys and other metal-rich compounds of Fe are left out in r²SCAN+U, and one of them might lower the mixture.", "The electrons with a U may settle in several states, and this is the lowest that a search found in this cell."]}, "run_times": {"this_property": ["r²SCAN+U single point with electric field gradients (14 atoms, 294 k-points, spin-polarised): 22 s on 16 vCPUs (AMD EPYC).", "r²SCAN+U single point (14 atoms, 294 k-points, spin-polarised): 83 s on 16 vCPUs (AMD EPYC).", "Together these used 28 vCPU-minutes."]}}